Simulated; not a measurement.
{"material": "amorphous Zr₀.₆Sc₀.₄O₁.₈ on 4H-SiC", "family": "amorphous insulators on GaN and silicon carbide", "design": {"channel": "4H-SiC", "host": "Zr", "guest": "Sc", "share": 0.4, "nitrogen": 0}, "what": "one periodic stack of amorphous Zr₀.₆Sc₀.₄O₁.₈ and 4H-SiC(0001), with two interfaces", "formula": "Sc14Zr21C120H24O75Si120", "method": "Quenched from the melt with the learned potential PET-MAD, and partly relaxed in r²SCAN with the channel's inner planes held. The barriers use this stack's line-up, HSE06 edges for the channel, and dielectric-dependent PBE0 edges for the vibrating glass. The channel is two mirrored halves, whose backs are capped with hydrogen and face each other across a gap.", "check_against_measurements": {"summary": "Barriers for holes were compared with 18 photoemission values from three groups, mostly of simple oxides on GaN. A change of insulator within one group's values was 0.63 eV off, against 1.03 eV for predicting no change, but among the metal oxides alone it was hardly better than predicting no change. Barriers for electrons failed the same check (1.6 eV off, no better than no change), and oxynitrides, the interface's own dipole and the other properties are unchecked.", "properties": {"barrier for holes": {"bar": "missed, with an error in a change of 0.63 eV, where 0.5 was allowed and predicting no change gives 1.03", "least_change_taken_as_resolved": "0.65 eV"}}, "failed": {"barrier for electrons": "an error in a change of 1.63 eV, against a bar of 0.50 and 1.60 for predicting no change"}}, "known_limit": "Against 12 measured cases on GaN and SiC, ten of this method's conduction edges were within about 0.8 eV, as often high as low. MgO's was about 3 eV too low, and that of an oxide of Al and Ti 1.5 eV too high. So a change in the barrier for electrons between insulators was no better than predicting none.", "caveats": ["By our own rule, a cell is partly crystallised if its cations' strongest Bragg peak is over half a perfect crystal's. Glassy ones have 0.15 to 0.4 of it, and some lie between.", "The hybrid's gaps of these glasses can miss those of real films by about 2 eV either way. Silica's is 9.9 eV against a measured 8.9 (Afanas'ev and Stesmans, 2000), and MgO's barriers on GaN are 2.3 eV for holes and 0.1 for electrons, against a measured 1.2 and 2.8 (Supardan and colleagues, 2019)."], "quench_ps": 13.8, "partly_crystallised": false, "strongest_bragg_peak_of_the_cations": 0.382, "barriers_ev": {"electrons": 0.324, "holes": 2.232}, "r2scan_gap_at_one_k_point_ev": 2.443, "largest_force_left_ev_angstrom": 0.073, "structure_from_learned_potential": {"lattice_angstrom": [[9.228, 5.328, 0.0], [-9.228, 5.328, 0.0], [0.0, 0.0, 44.122]], "sites_fractional": [["Si", 0.9997, 0.5032, 0.6203], ["Si", 0.1647, 0.8362, 0.6224], ["Si", 0.002, 0.0041, 0.6215], ["Si", 0.1653, 0.3379, 0.6199], ["Si", 0.3305, 0.6689, 0.6208], ["Si", 0.3326, 0.1732, 0.6206], ["Si", 0.5015, 0.5085, 0.6213], ["Si", 0.6678, 0.8412, 0.6217], ["Si", 0.5045, 0.0094, 0.6231], ["Si", 0.6646, 0.3396, 0.6217], ["Si", 0.8345, 0.6715, 0.6204], ["Si", 0.8373, 0.1731, 0.6217], ["C", 0.1666, 0.6716, 0.6068], ["C", 0.3347, 0.0044, 0.6087], ["C", 0.1659, 0.1704, 0.6067], ["C", 0.3338, 0.5041, 0.6067], ["C", 0.4992, 0.8388, 0.6081], ["C", 0.4989, 0.3395, 0.6069], ["C", 0.6679, 0.6735, 0.6071], ["C", 0.8353, 0.0045, 0.6075], ["C", 0.6688, 0.1731, 0.6077], ["C", 0.8322, 0.5035, 0.607], ["C", 0.0008, 0.8377, 0.6068], ["C", 0.0001, 0.3371, 0.606], ["Si", 0.1667, 0.6678, 0.5641], ["Si", 0.3338, 0.0004, 0.5648], ["Si", 0.1663, 0.167, 0.5639], ["Si", 0.3335, 0.5006, 0.5639], ["Si", 0.4998, 0.8346, 0.5646], ["Si", 0.4998, 0.3345, 0.5641], ["Si", 0.6668, 0.668, 0.5641], ["Si", 0.8337, 0.0005, 0.5644], ["Si", 0.6669, 0.1677, 0.5646], ["Si", 0.8329, 0.5002, 0.5641], ["Si", 0.0001, 0.8341, 0.5641], ["Si", 0.9997, 0.3336, 0.5637], ["C", 0.1667, 0.5, 0.5499], ["C", 0.3333, 0.8333, 0.5499], ["C", 0.1667, 1.0, 0.5499], ["C", 0.3333, 0.3333, 0.5499], ["C", 0.5, 0.6667, 0.5499], ["C", 0.5, 0.1667, 0.5499], ["C", 0.6667, 0.5, 0.5499], ["C", 0.8333, 0.8333, 0.5499], ["C", 0.6667, 1.0, 0.5499], ["C", 0.8333, 0.3333, 0.5499], ["C", 0.0, 0.6667, 0.5499], ["C", 0.0, 0.1667, 0.5499], ["Si", 0.1667, 0.5, 0.507], ["Si", 0.3333, 0.8333, 0.507], ["Si", 0.1667, 1.0, 0.507], ["Si", 0.3333, 0.3333, 0.507], ["Si", 0.5, 0.6667, 0.507], ["Si", 0.5, 0.1667, 0.507], ["Si", 0.6667, 0.5, 0.507], ["Si", 0.8333, 0.8333, 0.507], ["Si", 0.6667, 1.0, 0.507], ["Si", 0.8333, 0.3333, 0.507], ["Si", 0.0, 0.6667, 0.507], ["Si", 0.0, 0.1667, 0.507], ["C", 0.1667, 0.6667, 0.4927], ["C", 0.3333, 0.0, 0.4927], ["C", 0.1667, 0.1667, 0.4927], ["C", 0.3333, 0.5, 0.4927], ["C", 0.5, 0.8333, 0.4927], ["C", 0.5, 0.3333, 0.4927], ["C", 0.6667, 0.6667, 0.4927], ["C", 0.8333, 0.0, 0.4927], ["C", 0.6667, 0.1667, 0.4927], ["C", 0.8333, 0.5, 0.4927], ["C", 0.0, 0.8333, 0.4927], ["C", 0.0, 0.3333, 0.4927], ["Si", 0.1667, 0.6667, 0.4499], ["Si", 0.3333, 0.0, 0.4499], ["Si", 0.1667, 0.1667, 0.4499], ["Si", 0.3333, 0.5, 0.4499], ["Si", 0.5, 0.8333, 0.4499], ["Si", 0.5, 0.3333, 0.4499], ["Si", 0.6667, 0.6667, 0.4499], ["Si", 0.8333, 0.0, 0.4499], ["Si", 0.6667, 0.1667, 0.4499], ["Si", 0.8333, 0.5, 0.4499], ["Si", 0.0, 0.8333, 0.4499], ["Si", 0.0, 0.3333, 0.4499], ["C", 1.0, 0.5, 0.4358], ["C", 0.1667, 0.8333, 0.4358], ["C", 0.0, 0.0, 0.4358], ["C", 0.1667, 0.3333, 0.4358], ["C", 0.3333, 0.6667, 0.4358], ["C", 0.3333, 0.1667, 0.4358], ["C", 0.5, 0.5, 0.4358], ["C", 0.6667, 0.8333, 0.4358], ["C", 0.5, 1.0, 0.4358], ["C", 0.6667, 0.3333, 0.4358], ["C", 0.8333, 0.6667, 0.4358], ["C", 0.8333, 0.1667, 0.4358], ["Si", 1.0, 0.5, 0.3928], ["Si", 0.1667, 0.8333, 0.3928], ["Si", 0.0, 0.0, 0.3928], ["Si", 0.1667, 0.3333, 0.3928], ["Si", 0.3333, 0.6667, 0.3928], ["Si", 0.3333, 0.1667, 0.3928], ["Si", 0.5, 0.5, 0.3928], ["Si", 0.6667, 0.8333, 0.3928], ["Si", 0.5, 1.0, 0.3928], ["Si", 0.6667, 0.3333, 0.3928], ["Si", 0.8333, 0.6667, 0.3928], ["Si", 0.8333, 0.1667, 0.3928], ["C", 0.1667, 0.6667, 0.3785], ["C", 0.3333, 0.0, 0.3785], ["C", 0.1667, 0.1667, 0.3785], ["C", 0.3333, 0.5, 0.3785], ["C", 0.5, 0.8333, 0.3785], ["C", 0.5, 0.3333, 0.3785], ["C", 0.6667, 0.6667, 0.3785], ["C", 0.8333, 0.0, 0.3785], ["C", 0.6667, 0.1667, 0.3785], ["C", 0.8333, 0.5, 0.3785], ["C", 0.0, 0.8333, 0.3785], ["C", 0.0, 0.3333, 0.3785], ["H", 0.1667, 0.6667, 0.3543], ["H", 0.3333, 0.0, 0.3543], ["H", 0.1667, 0.1667, 0.3543], ["H", 0.3333, 0.5, 0.3543], ["H", 0.5, 0.8333, 0.3543], ["H", 0.5, 0.3333, 0.3543], ["H", 0.6667, 0.6667, 0.3543], ["H", 0.8333, 0.0, 0.3543], ["H", 0.6667, 0.1667, 0.3543], ["H", 0.8333, 0.5, 0.3543], ["H", 0.0, 0.8333, 0.3543], ["H", 0.0, 0.3333, 0.3543], ["Si", 0.9988, 0.5013, 0.0002], ["Si", 0.1661, 0.8323, 0.0013], ["Si", 0.0008, 0.9995, 0.9988], ["Si", 0.1706, 0.3353, 0.9981], ["Si", 0.3332, 0.6637, 0.0016], ["Si", 0.332, 0.1627, 0.999], ["Si", 0.5006, 0.5006, 0.0011], ["Si", 0.6676, 0.8333, 0.9988], ["Si", 0.5022, 0.0018, 0.9994], ["Si", 0.6663, 0.3314, 0.9993], ["Si", 0.8327, 0.6687, 0.0009], ["Si", 0.8332, 0.1671, 0.9997], ["C", 0.1664, 0.6655, 0.0146], ["C", 0.3345, 0.9989, 0.0142], ["C", 0.1674, 0.1674, 0.013], ["C", 0.3332, 0.4986, 0.0151], ["C", 0.5008, 0.8337, 0.0133], ["C", 0.4995, 0.3312, 0.0133], ["C", 0.6664, 0.6682, 0.0147], ["C", 0.8337, 1.0, 0.0134], ["C", 0.6673, 0.1671, 0.0144], ["C", 0.8317, 0.4994, 0.0138], ["C", 0.0005, 0.8339, 0.0147], ["C", 0.0019, 0.3344, 0.0128], ["Si", 0.1664, 0.6663, 0.0574], ["Si", 0.3338, 0.0001, 0.057], ["Si", 0.1668, 0.167, 0.0563], ["Si", 0.333, 0.4993, 0.0574], ["Si", 0.5006, 0.8337, 0.0567], ["Si", 0.4998, 0.3326, 0.0567], ["Si", 0.6666, 0.6675, 0.0572], ["Si", 0.8334, 0.9998, 0.0565], ["Si", 0.6666, 0.1668, 0.057], ["Si", 0.8328, 0.4996, 0.0569], ["Si", 0.0001, 0.8338, 0.0572], ["Si", 0.0006, 0.3334, 0.0565], ["C", 0.1667, 0.5, 0.0712], ["C", 0.3333, 0.8333, 0.0712], ["C", 0.1667, 1.0, 0.0712], ["C", 0.3333, 0.3333, 0.0712], ["C", 0.5, 0.6667, 0.0712], ["C", 0.5, 0.1667, 0.0712], ["C", 0.6667, 0.5, 0.0712], ["C", 0.8333, 0.8333, 0.0712], ["C", 0.6667, 1.0, 0.0712], ["C", 0.8333, 0.3333, 0.0712], ["C", 0.0, 0.6667, 0.0712], ["C", 0.0, 0.1667, 0.0712], ["Si", 0.1667, 0.5, 0.1141], ["Si", 0.3333, 0.8333, 0.1141], ["Si", 0.1667, 1.0, 0.1141], ["Si", 0.3333, 0.3333, 0.1141], ["Si", 0.5, 0.6667, 0.1141], ["Si", 0.5, 0.1667, 0.1141], ["Si", 0.6667, 0.5, 0.1141], ["Si", 0.8333, 0.8333, 0.1141], ["Si", 0.6667, 1.0, 0.1141], ["Si", 0.8333, 0.3333, 0.1141], ["Si", 0.0, 0.6667, 0.1141], ["Si", 0.0, 0.1667, 0.1141], ["C", 0.1667, 0.6667, 0.1284], ["C", 0.3333, 0.0, 0.1284], ["C", 0.1667, 0.1667, 0.1284], ["C", 0.3333, 0.5, 0.1284], ["C", 0.5, 0.8333, 0.1284], ["C", 0.5, 0.3333, 0.1284], ["C", 0.6667, 0.6667, 0.1284], ["C", 0.8333, 0.0, 0.1284], ["C", 0.6667, 0.1667, 0.1284], ["C", 0.8333, 0.5, 0.1284], ["C", 0.0, 0.8333, 0.1284], ["C", 0.0, 0.3333, 0.1284], ["Si", 0.1667, 0.6667, 0.1712], ["Si", 0.3333, 0.0, 0.1712], ["Si", 0.1667, 0.1667, 0.1712], ["Si", 0.3333, 0.5, 0.1712], ["Si", 0.5, 0.8333, 0.1712], ["Si", 0.5, 0.3333, 0.1712], ["Si", 0.6667, 0.6667, 0.1712], ["Si", 0.8333, 0.0, 0.1712], ["Si", 0.6667, 0.1667, 0.1712], ["Si", 0.8333, 0.5, 0.1712], ["Si", 0.0, 0.8333, 0.1712], ["Si", 0.0, 0.3333, 0.1712], ["C", 1.0, 0.5, 0.1853], ["C", 0.1667, 0.8333, 0.1853], ["C", 0.0, 0.0, 0.1853], ["C", 0.1667, 0.3333, 0.1853], ["C", 0.3333, 0.6667, 0.1853], ["C", 0.3333, 0.1667, 0.1853], ["C", 0.5, 0.5, 0.1853], ["C", 0.6667, 0.8333, 0.1853], ["C", 0.5, 1.0, 0.1853], ["C", 0.6667, 0.3333, 0.1853], ["C", 0.8333, 0.6667, 0.1853], ["C", 0.8333, 0.1667, 0.1853], ["Si", 1.0, 0.5, 0.2283], ["Si", 0.1667, 0.8333, 0.2283], ["Si", 0.0, 0.0, 0.2283], ["Si", 0.1667, 0.3333, 0.2283], ["Si", 0.3333, 0.6667, 0.2283], ["Si", 0.3333, 0.1667, 0.2283], ["Si", 0.5, 0.5, 0.2283], ["Si", 0.6667, 0.8333, 0.2283], ["Si", 0.5, 1.0, 0.2283], ["Si", 0.6667, 0.3333, 0.2283], ["Si", 0.8333, 0.6667, 0.2283], ["Si", 0.8333, 0.1667, 0.2283], ["C", 0.1667, 0.6667, 0.2426], ["C", 0.3333, 0.0, 0.2426], ["C", 0.1667, 0.1667, 0.2426], ["C", 0.3333, 0.5, 0.2426], ["C", 0.5, 0.8333, 0.2426], ["C", 0.5, 0.3333, 0.2426], ["C", 0.6667, 0.6667, 0.2426], ["C", 0.8333, 0.0, 0.2426], ["C", 0.6667, 0.1667, 0.2426], ["C", 0.8333, 0.5, 0.2426], ["C", 0.0, 0.8333, 0.2426], ["C", 0.0, 0.3333, 0.2426], ["H", 0.1667, 0.6667, 0.2668], ["H", 0.3333, 0.0, 0.2668], ["H", 0.1667, 0.1667, 0.2668], ["H", 0.3333, 0.5, 0.2668], ["H", 0.5, 0.8333, 0.2668], ["H", 0.5, 0.3333, 0.2668], ["H", 0.6667, 0.6667, 0.2668], ["H", 0.8333, 0.0, 0.2668], ["H", 0.6667, 0.1667, 0.2668], ["H", 0.8333, 0.5, 0.2668], ["H", 0.0, 0.8333, 0.2668], ["H", 0.0, 0.3333, 0.2668], ["O", 0.6218, 0.8709, 0.7171], ["Zr", 0.6787, 0.4788, 0.8722], ["O", 0.8419, 0.1689, 0.6586], ["Zr", 0.179, 0.1957, 0.6889], ["O", 0.3217, 0.6694, 0.7175], ["Sc", 0.4968, 0.6956, 0.6854], ["O", 0.1499, 0.9908, 0.7826], ["O", 0.4344, 0.0214, 0.7217], ["O", 0.6675, 0.3236, 0.9615], ["O", 0.0285, 0.907, 0.8423], ["O", 0.8659, 0.4959, 0.7676], ["O", 0.528, 0.5756, 0.7175], ["Zr", 0.7, 0.3159, 0.7508], ["O", 0.5316, 0.8064, 0.8605], ["O", 0.3287, 0.1811, 0.6582], ["O", 0.4359, 0.9297, 0.8261], ["Zr", 0.0331, 0.3287, 0.8809], ["Zr", 0.6912, 0.7283, 0.7482], ["O", 0.7966, 0.9553, 0.8261], ["O", 0.7508, 0.1733, 0.7292], ["O", 0.3237, 0.6502, 0.9639], ["O", 0.1567, 0.2103, 0.827], ["O", 0.1645, 0.8258, 0.9639], ["O", 0.1931, 0.8273, 0.9081], ["O", 0.2946, 0.1226, 0.9037], ["O", 0.0024, 0.1967, 0.7819], ["O", 0.5268, 0.0222, 0.905], ["O", 0.6612, 0.3782, 0.8278], ["Sc", 0.479, 0.161, 0.9297], ["O", 0.0065, 0.9931, 0.9621], ["O", 0.5136, 0.5314, 0.6587], ["O", 0.0511, 0.6721, 0.8015], ["O", 0.0165, 0.0074, 0.6593], ["O", 0.5166, 0.2416, 0.777], ["Sc", 0.5545, 0.1506, 0.8123], ["O", 0.8354, 0.6737, 0.6579], ["O", 0.4559, 0.5924, 0.823], ["O", 0.4993, 0.5092, 0.9644], ["Zr", 0.9964, 0.8276, 0.6884], ["O", 0.2813, 0.8481, 0.7698], ["Sc", 0.7983, 0.0981, 0.7669], ["Zr", 0.3554, 0.5033, 0.9343], ["O", 0.6602, 0.8522, 0.6591], ["O", 0.8342, 0.9203, 0.7678], ["O", 0.7401, 0.9033, 0.9063], ["O", 0.8852, 0.5509, 0.8551], ["Zr", 0.8908, 0.4646, 0.8151], ["O", 0.5501, 0.568, 0.9094], ["Zr", 0.2413, 0.0071, 0.7407], ["Zr", 0.4561, 0.8632, 0.745], ["Zr", 0.8554, 0.9194, 0.8678], ["O", 0.5161, 0.0128, 0.962], ["O", 0.7217, 0.69, 0.866], ["Zr", 0.2212, 0.8812, 0.816], ["O", 0.3339, 0.1968, 0.7154], ["O", 0.0429, 0.5053, 0.9059], ["O", 0.6308, 0.3184, 0.9025], ["Sc", 0.555, 0.8225, 0.8149], ["O", 0.1931, 0.3664, 0.7133], ["O", 0.824, 0.1675, 0.9627], ["O", 0.3489, 0.1076, 0.8353], ["O", 0.5242, 0.0322, 0.661], ["Sc", 0.018, 0.7386, 0.8771], ["O", 0.9968, 0.5129, 0.9625], ["O", 0.1941, 0.7704, 0.8537], ["O", 0.0693, 0.0129, 0.7153], ["O", 0.8387, 0.2331, 0.9054], ["Zr", 0.084, 0.6342, 0.7549], ["O", 0.1606, 0.3382, 0.6572], ["Sc", 0.4843, 0.1831, 0.6876], ["O", 0.323, 0.654, 0.6583], ["O", 0.0187, 0.1321, 0.8782], ["Sc", 0.6679, 0.527, 0.6872], ["Sc", 0.1557, 0.3703, 0.8022], ["O", 0.9563, 0.859, 0.9047], ["Zr", 0.7533, 0.7268, 0.9279], ["O", 0.8249, 0.675, 0.9642], ["Sc", 0.3391, 0.511, 0.7452], ["Zr", 0.83, 0.4013, 0.9279], ["Zr", 0.2672, 0.2001, 0.864], ["Sc", 0.4649, 0.6017, 0.8695], ["O", 0.8313, 0.5814, 0.9097], ["O", 0.3324, 0.3798, 0.7791], ["O", 0.0071, 0.5008, 0.6566], ["Zr", 0.6845, 0.0222, 0.9321], ["O", 0.7699, 0.2498, 0.7942], ["O", 0.2512, 0.3979, 0.8904], ["O", 0.6458, 0.3462, 0.6585], ["O", 0.1921, 0.3538, 0.9609], ["O", 0.5883, 0.9838, 0.7798], ["O", 0.115, 0.8041, 0.7236], ["Sc", 0.1414, 0.9737, 0.9343], ["Zr", 0.1797, 0.6717, 0.9345], ["O", 0.3453, 0.6718, 0.907], ["O", 0.0117, 0.5064, 0.7183], ["Zr", 0.1428, 0.5039, 0.6881], ["O", 0.4598, 0.3959, 0.8557], ["O", 0.148, 0.8322, 0.6593], ["Zr", 0.9993, 0.0248, 0.8031], ["O", 0.8124, 0.7031, 0.7147], ["O", 0.3287, 0.1426, 0.9619], ["O", 0.4991, 0.7132, 0.7678], ["O", 0.0219, 0.3909, 0.8369], ["Sc", 0.3892, 0.8584, 0.877], ["O", 0.1773, 0.522, 0.7714], ["Zr", 0.5047, 0.439, 0.8052], ["O", 0.6627, 0.5823, 0.7801], ["O", 0.624, 0.3591, 0.7142], ["O", 0.6707, 0.8381, 0.9609], ["Sc", 0.695, 0.0433, 0.6867]]}, "structure_after_r2scan": {"lattice_angstrom": [[9.228, 5.328, 0.0], [-9.228, 5.328, 0.0], [0.0, 0.0, 44.122]], "sites_fractional": [["Si", 0.9995, 0.4998, 0.6206], ["Si", 0.1639, 0.8326, 0.6223], ["Si", 0.0004, 0.9997, 0.6217], ["Si", 0.1644, 0.3333, 0.6201], ["Si", 0.3297, 0.6649, 0.621], ["Si", 0.3322, 0.1697, 0.6205], ["Si", 0.5009, 0.5043, 0.621], ["Si", 0.6664, 0.8366, 0.6214], ["Si", 0.5033, 0.0048, 0.6228], ["Si", 0.6634, 0.3349, 0.6215], ["Si", 0.8331, 0.6673, 0.6203], ["Si", 0.8356, 0.169, 0.6218], ["C", 0.1661, 0.6683, 0.607], ["C", 0.3338, 0.0012, 0.6086], ["C", 0.165, 0.1665, 0.6068], ["C", 0.3328, 0.5004, 0.6068], ["C", 0.4981, 0.8349, 0.608], ["C", 0.4983, 0.3359, 0.6067], ["C", 0.6673, 0.6701, 0.6069], ["C", 0.8342, 0.001, 0.6076], ["C", 0.6678, 0.1694, 0.6076], ["C", 0.8319, 0.4998, 0.6072], ["C", 0.9997, 0.834, 0.6069], ["C", 0.9992, 0.3337, 0.6063], ["Si", 0.1667, 0.6672, 0.5642], ["Si", 0.3336, 0.9998, 0.5648], ["Si", 0.1661, 0.1664, 0.564], ["Si", 0.3333, 0.4999, 0.564], ["Si", 0.4994, 0.8338, 0.5645], ["Si", 0.4996, 0.3339, 0.5641], ["Si", 0.6668, 0.6675, 0.5641], ["Si", 0.8336, 0.9999, 0.5644], ["Si", 0.6669, 0.1672, 0.5645], ["Si", 0.8329, 0.4995, 0.5642], ["Si", 0.9999, 0.8335, 0.5642], ["Si", 0.9995, 0.333, 0.5639], ["C", 0.1667, 0.5, 0.5499], ["C", 0.3333, 0.8333, 0.5499], ["C", 0.1667, 1.0, 0.5499], ["C", 0.3333, 0.3333, 0.5499], ["C", 0.5, 0.6667, 0.5499], ["C", 0.5, 0.1667, 0.5499], ["C", 0.6667, 0.5, 0.5499], ["C", 0.8333, 0.8333, 0.5499], ["C", 0.6667, 1.0, 0.5499], ["C", 0.8333, 0.3333, 0.5499], ["C", 0.0, 0.6667, 0.5499], ["C", 0.0, 0.1667, 0.5499], ["Si", 0.1667, 0.5, 0.507], ["Si", 0.3333, 0.8333, 0.507], ["Si", 0.1667, 1.0, 0.507], ["Si", 0.3333, 0.3333, 0.507], ["Si", 0.5, 0.6667, 0.507], ["Si", 0.5, 0.1667, 0.507], ["Si", 0.6667, 0.5, 0.507], ["Si", 0.8333, 0.8333, 0.507], ["Si", 0.6667, 1.0, 0.507], ["Si", 0.8333, 0.3333, 0.507], ["Si", 0.0, 0.6667, 0.507], ["Si", 0.0, 0.1667, 0.507], ["C", 0.1667, 0.6667, 0.4927], ["C", 0.3333, 0.0, 0.4927], ["C", 0.1667, 0.1667, 0.4927], ["C", 0.3333, 0.5, 0.4927], ["C", 0.5, 0.8333, 0.4927], ["C", 0.5, 0.3333, 0.4927], ["C", 0.6667, 0.6667, 0.4927], ["C", 0.8333, 0.0, 0.4927], ["C", 0.6667, 0.1667, 0.4927], ["C", 0.8333, 0.5, 0.4927], ["C", 0.0, 0.8333, 0.4927], ["C", 0.0, 0.3333, 0.4927], ["Si", 0.1667, 0.6667, 0.4499], ["Si", 0.3333, 0.0, 0.4499], ["Si", 0.1667, 0.1667, 0.4499], ["Si", 0.3333, 0.5, 0.4499], ["Si", 0.5, 0.8333, 0.4499], ["Si", 0.5, 0.3333, 0.4499], ["Si", 0.6667, 0.6667, 0.4499], ["Si", 0.8333, 0.0, 0.4499], ["Si", 0.6667, 0.1667, 0.4499], ["Si", 0.8333, 0.5, 0.4499], ["Si", 0.0, 0.8333, 0.4499], ["Si", 0.0, 0.3333, 0.4499], ["C", 1.0, 0.5, 0.4358], ["C", 0.1667, 0.8333, 0.4358], ["C", 0.0, 0.0, 0.4358], ["C", 0.1667, 0.3333, 0.4358], ["C", 0.3333, 0.6667, 0.4358], ["C", 0.3333, 0.1667, 0.4358], ["C", 0.5, 0.5, 0.4358], ["C", 0.6667, 0.8333, 0.4358], ["C", 0.5, 1.0, 0.4358], ["C", 0.6667, 0.3333, 0.4358], ["C", 0.8333, 0.6667, 0.4358], ["C", 0.8333, 0.1667, 0.4358], ["Si", 1.0, 0.5, 0.3928], ["Si", 0.1667, 0.8333, 0.3928], ["Si", 0.0, 0.0, 0.3928], ["Si", 0.1667, 0.3333, 0.3928], ["Si", 0.3333, 0.6667, 0.3928], ["Si", 0.3333, 0.1667, 0.3928], ["Si", 0.5, 0.5, 0.3928], ["Si", 0.6667, 0.8333, 0.3928], ["Si", 0.5, 1.0, 0.3928], ["Si", 0.6667, 0.3333, 0.3928], ["Si", 0.8333, 0.6667, 0.3928], ["Si", 0.8333, 0.1667, 0.3928], ["C", 0.1667, 0.6667, 0.3785], ["C", 0.3333, 0.0, 0.3785], ["C", 0.1667, 0.1667, 0.3785], ["C", 0.3333, 0.5, 0.3785], ["C", 0.5, 0.8333, 0.3785], ["C", 0.5, 0.3333, 0.3785], ["C", 0.6667, 0.6667, 0.3785], ["C", 0.8333, 0.0, 0.3785], ["C", 0.6667, 0.1667, 0.3785], ["C", 0.8333, 0.5, 0.3785], ["C", 0.0, 0.8333, 0.3785], ["C", 0.0, 0.3333, 0.3785], ["H", 0.1667, 0.6667, 0.3543], ["H", 0.3333, 0.0, 0.3543], ["H", 0.1667, 0.1667, 0.3543], ["H", 0.3333, 0.5, 0.3543], ["H", 0.5, 0.8333, 0.3543], ["H", 0.5, 0.3333, 0.3543], ["H", 0.6667, 0.6667, 0.3543], ["H", 0.8333, 0.0, 0.3543], ["H", 0.6667, 0.1667, 0.3543], ["H", 0.8333, 0.5, 0.3543], ["H", 0.0, 0.8333, 0.3543], ["H", 0.0, 0.3333, 0.3543], ["Si", 0.9973, 0.4986, 0.0007], ["Si", 0.1664, 0.8298, 0.0012], ["Si", 0.0016, 0.9983, 0.9986], ["Si", 0.1705, 0.3328, 0.9986], ["Si", 0.3329, 0.6619, 0.0013], ["Si", 0.3322, 0.1608, 0.9986], ["Si", 0.5022, 0.5009, 0.0007], ["Si", 0.6676, 0.8316, 0.999], ["Si", 0.5025, 0.9998, 0.9996], ["Si", 0.6657, 0.33, 0.9993], ["Si", 0.8334, 0.6673, 0.001], ["Si", 0.8319, 0.1662, 0.9991], ["C", 0.1661, 0.6632, 0.0146], ["C", 0.3345, 0.9973, 0.014], ["C", 0.1678, 0.1657, 0.0131], ["C", 0.3341, 0.4975, 0.0149], ["C", 0.5004, 0.8315, 0.0134], ["C", 0.4991, 0.3306, 0.0129], ["C", 0.6672, 0.6671, 0.0147], ["C", 0.8342, 0.9997, 0.0129], ["C", 0.6671, 0.1659, 0.0145], ["C", 0.8311, 0.498, 0.0141], ["C", 0.0011, 0.8326, 0.0146], ["C", 0.0013, 0.3321, 0.0127], ["Si", 0.1664, 0.6659, 0.0573], ["Si", 0.3337, 0.9998, 0.0568], ["Si", 0.167, 0.1666, 0.0563], ["Si", 0.3332, 0.4991, 0.0573], ["Si", 0.5003, 0.8332, 0.0567], ["Si", 0.4996, 0.3325, 0.0565], ["Si", 0.6667, 0.6672, 0.0572], ["Si", 0.8335, 1.0, 0.0563], ["Si", 0.6667, 0.1665, 0.0569], ["Si", 0.8325, 0.4993, 0.057], ["Si", 0.0002, 0.8336, 0.0571], ["Si", 0.0003, 0.3327, 0.0564], ["C", 0.1667, 0.5, 0.0712], ["C", 0.3333, 0.8333, 0.0712], ["C", 0.1667, 1.0, 0.0712], ["C", 0.3333, 0.3333, 0.0712], ["C", 0.5, 0.6667, 0.0712], ["C", 0.5, 0.1667, 0.0712], ["C", 0.6667, 0.5, 0.0712], ["C", 0.8333, 0.8333, 0.0712], ["C", 0.6667, 1.0, 0.0712], ["C", 0.8333, 0.3333, 0.0712], ["C", 0.0, 0.6667, 0.0712], ["C", 0.0, 0.1667, 0.0712], ["Si", 0.1667, 0.5, 0.1141], ["Si", 0.3333, 0.8333, 0.1141], ["Si", 0.1667, 1.0, 0.1141], ["Si", 0.3333, 0.3333, 0.1141], ["Si", 0.5, 0.6667, 0.1141], ["Si", 0.5, 0.1667, 0.1141], ["Si", 0.6667, 0.5, 0.1141], ["Si", 0.8333, 0.8333, 0.1141], ["Si", 0.6667, 1.0, 0.1141], ["Si", 0.8333, 0.3333, 0.1141], ["Si", 0.0, 0.6667, 0.1141], ["Si", 0.0, 0.1667, 0.1141], ["C", 0.1667, 0.6667, 0.1284], ["C", 0.3333, 0.0, 0.1284], ["C", 0.1667, 0.1667, 0.1284], ["C", 0.3333, 0.5, 0.1284], ["C", 0.5, 0.8333, 0.1284], ["C", 0.5, 0.3333, 0.1284], ["C", 0.6667, 0.6667, 0.1284], ["C", 0.8333, 0.0, 0.1284], ["C", 0.6667, 0.1667, 0.1284], ["C", 0.8333, 0.5, 0.1284], ["C", 0.0, 0.8333, 0.1284], ["C", 0.0, 0.3333, 0.1284], ["Si", 0.1667, 0.6667, 0.1712], ["Si", 0.3333, 0.0, 0.1712], ["Si", 0.1667, 0.1667, 0.1712], ["Si", 0.3333, 0.5, 0.1712], ["Si", 0.5, 0.8333, 0.1712], ["Si", 0.5, 0.3333, 0.1712], ["Si", 0.6667, 0.6667, 0.1712], ["Si", 0.8333, 0.0, 0.1712], ["Si", 0.6667, 0.1667, 0.1712], ["Si", 0.8333, 0.5, 0.1712], ["Si", 0.0, 0.8333, 0.1712], ["Si", 0.0, 0.3333, 0.1712], ["C", 1.0, 0.5, 0.1853], ["C", 0.1667, 0.8333, 0.1853], ["C", 0.0, 0.0, 0.1853], ["C", 0.1667, 0.3333, 0.1853], ["C", 0.3333, 0.6667, 0.1853], ["C", 0.3333, 0.1667, 0.1853], ["C", 0.5, 0.5, 0.1853], ["C", 0.6667, 0.8333, 0.1853], ["C", 0.5, 1.0, 0.1853], ["C", 0.6667, 0.3333, 0.1853], ["C", 0.8333, 0.6667, 0.1853], ["C", 0.8333, 0.1667, 0.1853], ["Si", 1.0, 0.5, 0.2283], ["Si", 0.1667, 0.8333, 0.2283], ["Si", 0.0, 0.0, 0.2283], ["Si", 0.1667, 0.3333, 0.2283], ["Si", 0.3333, 0.6667, 0.2283], ["Si", 0.3333, 0.1667, 0.2283], ["Si", 0.5, 0.5, 0.2283], ["Si", 0.6667, 0.8333, 0.2283], ["Si", 0.5, 1.0, 0.2283], ["Si", 0.6667, 0.3333, 0.2283], ["Si", 0.8333, 0.6667, 0.2283], ["Si", 0.8333, 0.1667, 0.2283], ["C", 0.1667, 0.6667, 0.2426], ["C", 0.3333, 0.0, 0.2426], ["C", 0.1667, 0.1667, 0.2426], ["C", 0.3333, 0.5, 0.2426], ["C", 0.5, 0.8333, 0.2426], ["C", 0.5, 0.3333, 0.2426], ["C", 0.6667, 0.6667, 0.2426], ["C", 0.8333, 0.0, 0.2426], ["C", 0.6667, 0.1667, 0.2426], ["C", 0.8333, 0.5, 0.2426], ["C", 0.0, 0.8333, 0.2426], ["C", 0.0, 0.3333, 0.2426], ["H", 0.1667, 0.6667, 0.2668], ["H", 0.3333, 0.0, 0.2668], ["H", 0.1667, 0.1667, 0.2668], ["H", 0.3333, 0.5, 0.2668], ["H", 0.5, 0.8333, 0.2668], ["H", 0.5, 0.3333, 0.2668], ["H", 0.6667, 0.6667, 0.2668], ["H", 0.8333, 0.0, 0.2668], ["H", 0.6667, 0.1667, 0.2668], ["H", 0.8333, 0.5, 0.2668], ["H", 0.0, 0.8333, 0.2668], ["H", 0.0, 0.3333, 0.2668], ["O", 0.6199, 0.8535, 0.717], ["Zr", 0.6768, 0.4507, 0.8729], ["O", 0.8373, 0.1617, 0.6588], ["Zr", 0.1763, 0.1806, 0.689], ["O", 0.3204, 0.6507, 0.7179], ["Sc", 0.4958, 0.6819, 0.6853], ["O", 0.1433, 0.963, 0.7825], ["O", 0.4315, 0.0014, 0.7217], ["O", 0.6663, 0.3203, 0.9618], ["O", 0.0321, 0.8885, 0.8428], ["O", 0.8659, 0.4724, 0.7679], ["O", 0.5249, 0.5572, 0.717], ["Zr", 0.6993, 0.2965, 0.7504], ["O", 0.5162, 0.7653, 0.8603], ["O", 0.3291, 0.1754, 0.6582], ["O", 0.4327, 0.9024, 0.8268], ["Zr", 0.0289, 0.3022, 0.8809], ["Zr", 0.686, 0.7019, 0.7484], ["O", 0.791, 0.9269, 0.8274], ["O", 0.7461, 0.1519, 0.7291], ["O", 0.3223, 0.6446, 0.9637], ["O", 0.1506, 0.1818, 0.8265], ["O", 0.1651, 0.8185, 0.9638], ["O", 0.1792, 0.7992, 0.9076], ["O", 0.2924, 0.0955, 0.9031], ["O", 0.999, 0.1665, 0.7807], ["O", 0.5188, 0.9901, 0.9057], ["O", 0.661, 0.3526, 0.8276], ["Sc", 0.4737, 0.1386, 0.9301], ["O", 0.0101, 0.9932, 0.962], ["O", 0.5138, 0.5236, 0.6584], ["O", 0.0467, 0.6484, 0.8021], ["O", 0.0133, 0.9989, 0.6596], ["O", 0.5143, 0.2149, 0.7769], ["Sc", 0.5552, 0.1213, 0.8116], ["O", 0.8321, 0.6659, 0.6578], ["O", 0.4628, 0.5641, 0.8222], ["O", 0.5063, 0.5152, 0.9636], ["Zr", 0.9942, 0.8134, 0.6884], ["O", 0.2789, 0.8247, 0.7697], ["Sc", 0.7947, 0.0742, 0.7664], ["Zr", 0.352, 0.4904, 0.9343], ["O", 0.6572, 0.8435, 0.6589], ["O", 0.8253, 0.8917, 0.7688], ["O", 0.7309, 0.8755, 0.9058], ["O", 0.8843, 0.5132, 0.857], ["Zr", 0.8905, 0.4386, 0.8156], ["O", 0.543, 0.5415, 0.9069], ["Zr", 0.2383, 0.9857, 0.7407], ["Zr", 0.4541, 0.8433, 0.7452], ["Zr", 0.8559, 0.8986, 0.8692], ["O", 0.5173, 0.0078, 0.9621], ["O", 0.7497, 0.6715, 0.8675], ["Zr", 0.2192, 0.8565, 0.8163], ["O", 0.33, 0.1768, 0.7155], ["O", 0.0392, 0.4696, 0.9083], ["O", 0.6313, 0.2891, 0.9026], ["Sc", 0.5535, 0.7935, 0.8155], ["O", 0.1896, 0.3487, 0.7135], ["O", 0.8205, 0.1696, 0.9616], ["O", 0.3481, 0.0839, 0.8339], ["O", 0.5218, 0.0228, 0.6608], ["Sc", 0.0055, 0.7141, 0.8763], ["O", 0.9915, 0.5036, 0.9631], ["O", 0.1873, 0.7449, 0.8539], ["O", 0.0673, 0.996, 0.7156], ["O", 0.8321, 0.2003, 0.904], ["Zr", 0.082, 0.6122, 0.7552], ["O", 0.1595, 0.3289, 0.6574], ["Sc", 0.4806, 0.1685, 0.6877], ["O", 0.3232, 0.6484, 0.6585], ["O", 0.0226, 0.1079, 0.879], ["Sc", 0.6657, 0.5114, 0.6868], ["Sc", 0.1499, 0.3394, 0.8012], ["O", 0.9525, 0.8371, 0.9062], ["Zr", 0.7455, 0.6977, 0.927], ["O", 0.8279, 0.6732, 0.9644], ["Sc", 0.336, 0.4891, 0.7453], ["Zr", 0.8281, 0.3695, 0.9293], ["Zr", 0.2623, 0.1687, 0.8632], ["Sc", 0.4405, 0.5565, 0.8683], ["O", 0.8258, 0.5526, 0.9114], ["O", 0.3291, 0.3542, 0.7785], ["O", 0.0082, 0.4972, 0.6571], ["Zr", 0.6824, 0.0016, 0.932], ["O", 0.7699, 0.2251, 0.7939], ["O", 0.2482, 0.3759, 0.8892], ["O", 0.643, 0.3367, 0.6584], ["O", 0.1922, 0.3485, 0.9612], ["O", 0.586, 0.9605, 0.7806], ["O", 0.1099, 0.7835, 0.7236], ["Sc", 0.1338, 0.9567, 0.9344], ["Zr", 0.1695, 0.6521, 0.9351], ["O", 0.3334, 0.646, 0.9071], ["O", 0.0113, 0.485, 0.7187], ["Zr", 0.1422, 0.4901, 0.6875], ["O", 0.4563, 0.365, 0.8555], ["O", 0.1481, 0.8277, 0.6593], ["Zr", 0.9928, 0.9951, 0.8031], ["O", 0.8104, 0.6827, 0.7149], ["O", 0.3297, 0.1392, 0.9615], ["O", 0.4962, 0.6913, 0.7677], ["O", 0.0217, 0.3639, 0.8365], ["Sc", 0.3818, 0.8282, 0.8773], ["O", 0.1742, 0.4986, 0.7718], ["Zr", 0.5017, 0.4044, 0.8044], ["O", 0.6548, 0.5478, 0.7782], ["O", 0.6224, 0.3421, 0.7144], ["O", 0.6694, 0.8337, 0.9613], ["Sc", 0.691, 0.0277, 0.686]]}, "definitions": "The barrier for holes is the channel's valence edge less the insulator's, and that for electrons is the insulator's conduction edge less the channel's. By our own rule, the glass's valence edge passes over one filled level for every 20 anions, which in oxides usually puts it 0.2 to 0.7 eV under the highest, and with nitrogen can put it further. Its conduction edge passes over up to as many empty levels that are spread over fewer than ten atoms.", "run_times": ["r²SCAN and HSE06 on the channel's crystal (8 atoms): 8 s on 16 vCPUs (Intel Xeon).", "melt, quench and vibrations of the glass with PET-MAD, 6 runs (98 atoms): 1,811 to 2,428 s each on 4 vCPUs (AMD EPYC).", "r²SCAN relaxation of the glass in the DFT code, 6 runs (98 atoms): 125 to 551 s each on 16 vCPUs (AMD EPYC, Intel Xeon).", "levels of the glass in the DFT code, once with HSE06 and twice with dielectric-dependent PBE0, 6 runs (98 atoms): 196 to 336 s each on 16 vCPUs (AMD EPYC, Intel Xeon).", "melt and quench of the insulator on the channel with PET-MAD, 10 runs (278 atoms): 1,213 to 1,682 s each on 16 vCPUs (AMD EPYC).", "r²SCAN relaxation of the stack in the DFT code, 10 runs (374 atoms): 257 to 513 s each on 16 vCPUs (Intel Xeon)."]}